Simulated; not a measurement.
{"formula": "RhIr3", "space_group": "Cmmm", "property": "band gap", "method": {"name": "HSE06, without phonons or spin–orbit coupling", "program": "dft", "known_error": "In our tests HSE06 closed several narrow gaps, of up to 0.3 eV, and an optical one of 0.75 eV. A zero can also be false where the real crystal has a lower symmetry."}, "structure": {"cell": {"a": 5.417, "b": 7.669, "c": 2.71}, "sites": [["Rh", "2a", 0, 0, 0], ["Ir", "2b", 0.5, 0, 0], ["Ir", "4f", 0.25, 0.25, 0.5]], "relaxed_in": "r²SCAN", "starting_structure": "a calculated one from the Alexandria database"}, "values": {"band_gap_eV": 0.0, "band_gap_with_spin_orbit_eV": null}, "ground_state": {"method": "r²SCAN", "program": "dft", "energy_above_hull_meV_per_atom": 5, "band_gap_eV": 0.0, "band_gap_with_spin_orbit_eV": 0.0, "magnetic_order": "none"}, "notes_on_the_results": {"notes": ["HSE06 with spin–orbit coupling wasn't run, since so plain a metal would have no gap with it either."]}, "run_times": {"this_property": ["HSE06 single point with band energies (4 atoms, 250 k-points, bands at 9 k-points): 14 s on 16 vCPUs (Intel Xeon)."]}}